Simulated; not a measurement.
{"formula": "TaNiGa", "space_group": "F-43m", "property": "effective masses", "method": {"name": "r²SCAN without spin–orbit coupling or phonons, as the bare bands' conductivity masses, averaged over each edge's carriers at 300 K", "program": "The DFT code and BoltzTraP2 26.3.1", "known_error": "We have no test on the edges of a gap that may lie between d levels, whose masses depend strongly on the functional."}, "notes": ["The distance to the next band is the least at one k-point, among the states within 0.1 eV of the edge.", "Spin–orbit coupling on its heavy atoms can change the masses markedly.", "Spin–orbit coupling splits a degenerate valence top, and in our tests on nine cubic crystals made the holes' density-of-states mass 1.8 times lighter.", "The remaining notes are on the crystal's structure and ground state.", "In an intermetallic compound, boride, carbide or silicide of a transition metal, the gap in r²SCAN can be too wide as well as too narrow.", "With spin–orbit coupling a gap in r²SCAN is usually too narrow, so it needn't be nearer the real one than the gap without."], "values": {"electron_mass_mₑ": 0.47, "electron_density_of_states_mass_mₑ": 1.2, "effective_density_of_conduction_states_at_300_K_per_cm3": 3.5e+19, "conduction_bottom_at": "X", "distance_to_the_next_conduction_band_eV": 1.09, "hole_mass_mₑ": 0.32, "hole_density_of_states_mass_mₑ": 1.2, "effective_density_of_valence_states_at_300_K_per_cm3": 3.2e+19, "valence_top_at": "X", "distance_to_the_next_valence_band_eV": 0.0}, "structure": {"cell": {"a": 5.699}, "sites": [["Ta", "4a", 0, 0, 0], ["Ni", "4c", 0.25, 0.25, 0.25], ["Ga", "4b", 0.5, 0.5, 0.5]], "relaxed_in": "r²SCAN", "starting_structure": "a calculated one from the Alexandria database"}, "ground_state": {"method": "r²SCAN", "program": "dft", "energy_above_hull_meV_per_atom": 0, "magnetic_order": "none"}, "notes_on_the_results": {"notes": ["Two bands meet at the valence top."]}, "run_times": {"this_property": ["r²SCAN single point with band energies, 6 runs (3 atoms, 8×8×8 k-mesh): from 5 s (bands at 156 k-points) to 10 s (bands at 320 k-points) on 4 vCPUs (AMD EPYC), summing to 44 s.", "BoltzTraP2, band interpolation and Boltzmann transport (3 atoms, 4 bands, 405 irreducible k-points): 38 s on 4 vCPUs (Intel Xeon).", "Together these used 5.5 vCPU-minutes."]}}